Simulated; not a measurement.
{"formula": "YbPt2Si", "space_group": "Pnma", "property": "plasma frequency and Fermi velocity", "method": {"name": "r²SCAN", "program": "The DFT code and BoltzTraP2 26.3.1", "known_error": "In our tests on 28 metals, its plasma frequencies missed the measured ones by 13% in the median and were mostly too high, most of all in the magnets Fe and FeSn, at 1.7 and 2.6 times the measured."}, "notes": ["BoltzTraP2 interpolated the bands from 325 irreducible k-points. The sums over the Fermi surface are at 300 K, without spin–orbit coupling. The plasma frequency is Drude's, unscreened. All electrons are taken to have one mean free path λ, which isn't calculated. Correlations that make electrons heavier are left out.", "These are the figures of the magnetic order that is given, and can change much with that order.", "The remaining notes are on the crystal's structure and ground state.", "A real form can lie above another if it is made at high pressure or temperature. DFT can also misrank two forms, as r²SCAN puts rutile above anatase, and hcp Co above bcc.", "r²SCAN binds trivalent Yb too weakly, by about 0.6 eV for each Yb atom beyond its usual error, and divalent YbCl₂ by 0.4, in our tests against measurement. It also puts Yb's filled 4f levels too high, which narrows the gap of a compound of divalent Yb or closes it.", "r²SCAN can give a metal moments that are too large, or that the real one lacks, and can choose the wrong order."], "caution": "The crystal's structure or ground state is in some doubt; see the notes after the results.", "structure": {"cell": {"a": 7.305, "b": 6.914, "c": 5.462}, "sites": [["Yb", "4c", 0.0231, 0.25, 0.1295], ["Pt", "8d", 0.1758, 0.052, 0.5979], ["Si", "4c", 0.3768, 0.25, 0.8701]], "relaxed_in": "r²SCAN", "starting_structure": "a measured one from the Crystallography Open Database"}, "values": {"plasma_frequency_eV": 1.53, "rms_fermi_velocity_1e5_m_per_s": 0.95, "resistivity_times_mean_free_path_1e-16_ohm_m2": 28.2, "lowest_plasma_frequency_eV": 1.15, "highest_plasma_frequency_eV": 1.77, "resistivity_times_mean_free_path_along_best_axis_1e-16_ohm_m2": 23.3, "resistivity_times_mean_free_path_along_worst_axis_1e-16_ohm_m2": 44.3}, "ground_state": {"method": "r²SCAN", "program": "dft", "energy_above_hull_meV_per_atom": 22, "magnetic_order": "antiferromagnetic", "kind_of_order_is_decided_in_this_method": false}, "notes_on_the_results": {"notes": ["The plasma frequency is 1.77 eV along b, 1.60 along c and 1.15 along a, with a root mean square of 1.53. On their own k-mesh, these sums have 1.72 states per eV and atom at the Fermi level.", "The resistivity times λ is 23.3 × 10⁻¹⁶ Ω m² along b, 24.4 along c and 44.3 along a, with a harmonic mean of 28.2.", "The remaining notes are on the crystal's structure and ground state.", "The crystal lies 22 meV per atom above another structure of this formula, one built by analogy with a form of CePt₂Si, in space group Cmcm.", "The magnetic order is undecided, since the lowest states are too close to rank with confidence."]}, "run_times": {"this_property": ["r²SCAN single point with band energies, 8 runs (16 atoms, 336 k-points, spin-polarised): from 48 s (bands at 60 k-points) to 2.2 min (bands at 160 k-points) on 16 vCPUs (AMD EPYC), summing to 14 min.", "BoltzTraP2, band interpolation and Boltzmann transport, 3 runs (16 atoms, 28 bands): from 4 s (60 irreducible k-points) to 7 s (325 irreducible k-points) on 4 vCPUs (AMD EPYC), summing to 16 s.", "Together these used 3.8 vCPU-hours."]}}